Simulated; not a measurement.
{"formula": "In3SeS3", "space_group": "I-43m", "property": "surface energy and work function", "of": {"face": "(2 1 1)", "terminations": ["half a plane of S, with In2S2 at 0.10 Å beneath it as cut", "half a plane of S, with In3SeS3 at 1.10 Å beneath it as cut"]}, "method": {"name": "r²SCAN on a slab", "program": "dft", "known_error": "In our r²SCAN tests, work functions were 0.2 eV too low on average and up to 0.7 (37 faces of 16 crystals), and five elements' mean surface energies within 21% of measurement; compounds' are untested."}, "notes": ["The surface stress is rough: in our test on one face of a metal, it went from 0.8 to 1.9 N/m with the mesh and the thickness.", "The cut leaves half of one plane on each side, and a face that ends in a whole plane can have very different values.", "The cut breaks 13.7 In–S (2.68 to 2.74 Å) and 0.7 In–Se (2.68 Å) bonds per nm², for the two new faces together.", "The slab's two sides differ, so its energy and stress are their means, and any pair of numbers is in the order of the terminations.", "The slab is bare and stoichiometric. A learned potential (PET-OMat) chose its cut and starting positions, from which r²SCAN relaxed it, with its middle held. A reconstruction may have been missed, and no other thickness was tried."], "caution": "Some of these results are doubtful; see the notes after them.", "values": {"mean_surface_energy_J_per_m2": 0.27, "work_function_eV": [4.49, 4.84], "mean_tensile_surface_stress_averaged_over_directions_N_per_m": 0.4, "outer_atoms_move_out_from_slab_middle_A": [{"S": 0.26}, {"S": 0.23}]}, "structure": {"cell": {"a": 10.923}, "sites": [["In", "24g", 0.1248, 0.1248, 0.3692], ["Se", "8c", 0.1239, 0.1239, 0.1239], ["S", "24g", 0.1255, 0.1255, 0.6147]], "relaxed_in": "r²SCAN", "starting_structure": "a calculated one from the Alexandria database", "slab": {"atoms": 84, "thickness_A": 13.4, "surface_cell": {"a": 9.46, "b": 15.45, "gamma": 90.0}}}, "ground_state": {"method": "r²SCAN", "program": "dft", "energy_above_hull_meV_per_atom": 71, "magnetic_order": "none"}, "notes_on_the_results": {"notes": ["Relaxing moves Se atoms by up to 1.1 Å, so the values are of a face that has rearranged, and may no longer end as it was cut.", "The atoms of so soft a crystal can stay where the learned potential left them, with forces under the limit, so the outer atoms' moves are unsure.", "Another cut of this face gives 0.28 J/m², as the mean of its two sides.", "The remaining notes are on the crystal's structure and ground state.", "The ground state's Fermi level lies about 1.2 eV above a gap of about 0.7 eV, with 4 electrons between them for every 28 atoms."]}, "run_times": {"this_property": ["The learned potential PET-OMat, first guess at the structure, which DFT may not use (28 atoms): 13 s on 4 vCPUs (AMD EPYC).", "The learned potential PET-OMat, screening and relaxations of candidate slabs, 4 runs: from 79 s (at most 112 atoms, 1 face) to 3.5 min (at most 191 atoms, 2 faces) on 16 vCPUs, summing to 10 min.", "r²SCAN relaxation in a fixed cell, 5 runs (cell with vacuum): from 51 s (56 atoms, 16 k-points, 7 steps) to 4.0 min (84 atoms, 12 k-points, 9 steps) on 16 vCPUs (AMD EPYC), summing to 11 min.", "r²SCAN single point, 8 runs: from 32 s (56 atoms, 25 k-points, cell with vacuum) to 7.3 min (84 atoms, 24 k-points, cell with vacuum) on 16 vCPUs, summing to 20 min.", "r²SCAN single point with band energies, 2 runs (56 atoms, 25 k-points, bands at 8 k-points, cell with vacuum): 53 to 71 s each on 16 vCPUs (AMD EPYC).", "Together these used 12 vCPU-hours.", "These runs were for 5 cuts of its faces together."]}}